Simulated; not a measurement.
{"formula": "Mg2RhHg2", "space_group": "I4/mmm", "property": "optical response and colour of a metal", "method": {"name": "r²SCAN", "program": "dft", "known_error": "In our tests on 21 metals, its reflectance near 633 nm missed the measured one by 4 percentage points in the median, but by 19 to 28 in copper, TiN and AuAl₂, and in an earlier test by 38 in VN."}, "notes": ["The spectrum is that of independent particles, without local fields or spin–orbit coupling. The free electrons' damping isn't calculated, but taken as 0.1 eV. The transitions between bands are smeared by 0.1 eV, and their lifetimes, which would smooth peaks and dips, are left out.", "A reflectance is a flat surface's at normal incidence, and the colour is that of its mirror reflection in daylight. They and ε are means over polarisations. The film is free-standing and has that mean ε, and the sunlight is AM1.5G. The sphere is far smaller than the wavelength, and a value for a range is a mean over photon energy.", "The lowest plasmon is taken as the first energy at which ε₁ rises through zero with an ε₂ under 2, or under 5 if that zero is sharp. The strongest peak of energy loss can lie far higher."], "values": {"unscreened_plasma_energy_of_free_electrons_eV": 6.26, "least_unscreened_plasma_energy_over_polarisations_eV": 5.78, "polarisation_of_plasmon_and_onset": "along c", "lowest_plasmon_eV": 7.43, "interband_onset_eV": null, "reflectance_percent": {"450 nm": 63, "550 nm": 68, "633 nm": 69, "650 nm": 71}, "permittivity_at_633_nm": {"ε1": -13, "ε2": 19}, "interband_ε2": {"0.5 eV": 32, "0.75 eV": 34, "1 eV": 44, "1.25 eV": 38, "1.5 eV": 29, "2 eV": 18, "3 eV": 11, "5 eV": 3.8}, "plasmonic_quality_−ε1/ε2_at_633_nm": 0.73, "colour_CIELAB": {"L*": 86, "a*": 0, "b*": 4, "C*": 4}, "sunlight_absorbed_by_an_opaque_piece_percent": 29, "daylight_through_a_10_nm_film_percent": 23, "width_of_hyperbolic_range_eV": 0.0, "absorption_of_a_small_sphere_in_water_um2_per_um3": {"400 to 700 nm": 16, "700 to 1350 nm": 3.5}, "mean_interband_ε2_from_800_to_2500_nm": 36}, "structure": {"cell": {"a": 3.178, "c": 18.629}, "sites": [["Mg", "4e", 0, 0, 0.4218], ["Rh", "2a", 0, 0, 0], ["Hg", "4e", 0, 0, 0.1869]], "relaxed_in": "r²SCAN", "starting_structure": "a calculated one from the Alexandria database"}, "ground_state": {"method": "r²SCAN", "program": "dft", "energy_above_hull_meV_per_atom": 12, "magnetic_order": "none"}, "notes_on_the_results": {"notes": ["The free electrons' plasma energy is 6.26 eV (5.8 across c and 7.1 along c). The plasmon is given for light polarised along c, where the crystal conducts best. With the transitions between bands, the lowest plasmon lies at 7.43 eV, where that polarisation's ε₁ rises through zero and ε₂, with the free electrons' part, is 1.3. By axis, the lowest plasmons are: none under 8 eV (a zero at 7.45 eV is too damped) across c and 7.43 eV along c.", "Up to 8 eV, the mean ε₂ of the transitions between bands has a local peak of 48 at 1.1 eV. For light polarised along c, the ε₂ of the transitions between bands is already over 1 at 0.3 eV, the lowest energy that is looked at, so no onset is given. A clear window, in which it stays under 1 just above the plasmon, is looked for only where the plasmon lies under 5 eV.", "The absorption of a small sphere of it in water has no strong, clear peak between 0.5 and 5 eV, but rises to 140 μm² per μm³ by 5 eV. The sphere's plasmon needs ε₁ near −3.5 and a small ε₂."]}, "run_times": {"this_property": ["r²SCAN single point with independent-particle optics (5 atoms, 675 k-points, 73 bands, k·p interpolation between the k-points): 56 s on 4 vCPUs (Intel Xeon)."]}}